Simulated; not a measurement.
{"formula": "NaCaUCl6", "space_group": "P-31c", "property": "magnetic ground state among collinear orders", "method": {"name": "r²SCAN+U (U = 1 eV on uranium)", "program": "dft", "known_error": "On oxides and halides of Ce and uranium we have tested it on only two measured magnets, which are too few to give its error."}, "notes": ["The moments are spins alone, and a site's is that within a sphere whose radius is about 0.4 of its atom's shortest bond.", "The values with spin–orbit coupling rest on a further run, with no atom moved and the spins started along c. All the others leave it out. A small change in an actinide's spin doesn't show that the coupling matters little.", "The moments on uranium are the spins alone, without the orbital moment, which opposes the spin and is usually as large or larger. The real moments on uranium, and their order, may be quite different, or they may vanish.", "In our tests on UO₂, CeO₂ and CeF₃, the gap in r²SCAN+U was about 1 to 3 eV too narrow (against the measured gaps in Chen and Kaltsoyannis, J. Phys. Chem. C 126, 11426, 2022; Lukens et al., Chemical Science, 2023; and Itoh et al., Journal of Luminescence, 2009).", "With spin–orbit coupling a gap in r²SCAN+U is usually too narrow, so it needn't be nearer the real one than the gap without."], "caution": "Some of these results are doubtful; see the notes after them.", "structure": {"cell": {"a": 7.077, "c": 12.137}, "sites": [["Na", "2b", 0, 0, 0], ["Ca", "2c", "1/3", "2/3", 0.25], ["U", "2d", "2/3", "1/3", 0.25], ["Cl", "12i", 0.0043, 0.3468, 0.1271]], "relaxed_in": "r²SCAN+U (U = 1 eV on uranium)", "starting_structure": "a calculated one from the Alexandria database"}, "values": {"magnetic_order": "ferromagnetic", "kind_of_order_is_decided_in_this_method": false, "net_moment_μB_per_formula_unit": 3.0, "magnetisation_T": 0.13, "site_moments_μB": {"U": 2.72}, "with_spin_orbit": {"sizes_of_spin_moments_μB": {"U": 2.61}, "net_spin_moment_μB_per_formula_unit": 2.9}, "without_it_on_the_same_k_points": {"sizes_of_spin_moments_μB": {"U": 2.72}, "net_spin_moment_μB_per_formula_unit": 3.0}}, "ground_state": {"method": "r²SCAN+U", "program": "dft", "energy_above_hull_meV_per_atom": 43}, "notes_on_the_results": {"notes": ["The magnetic order is undecided, since the lowest states are too close to rank with confidence. One of them has opposed spins and no net moment, and the values are for another. The spins lie 7.1 Å or more apart and hardly couple, so they would be paramagnetic at all but the lowest temperatures.", "This is the lowest state found from seven collinear starts. The gap depends on the order: in r²SCAN+U and on the same k-points, another state, with opposed spins and no net moment, has a gap that is 0.06 eV wider.", "The electrons with a U may settle in several states, and this is the lowest that a search found in this cell. A run that starts from free atoms' orbitals, with high parallel spins, ends instead in a metal. That lies 83 meV per atom above the lowest state that a search of the orbitals finds, with both on a starting guess that a learned potential had relaxed and DFT hadn't."]}}